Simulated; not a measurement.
{"formula": "CaV2O6", "space_group": "C2/m", "property": "dielectric response", "method": {"name": "r²SCAN perturbation theory, at 0 K", "program": "dft", "known_error": "In our tests against measurements, in r²SCAN, electronic permittivities under 5, in transition metals' compounds, were typically 10% off (4 crystals), and static ones under 20 were 4% off (85, mostly measured at room temperature)."}, "notes": ["The indices and the reflectance, at normal incidence, hold well below the gap and above the vibrations, and the polarisability is by Clausius and Mossotti's relation. A single permittivity is a mean over directions, and the single index and the reflectance follow from the mean electronic permittivity. The principal indices are listed lowest first, and the birefringence is their spread.", "Tensors have x along a and y in the plane of a and b, and a Born tensor is that of the atom at its site's listed position, with a row for each direction of the field. An element's sites are numbered in the structure's order.", "The listed frequencies are harmonic, at Γ and transverse, with each degenerate set given once. Stability away from Γ wasn't calculated.", "The remaining notes are on the crystal's structure and ground state.", "A crystal with this formula and space group has been made, but this one began from another, predicted structure, and needn't have the same arrangement of atoms.", "In our tests on thirteen oxides of pentavalent V, the gap in r²SCAN was from 13% narrower than the measured one to 30% wider, and more often wider."], "caution": "Some of these results are doubtful; see the notes after them.", "structure": {"cell": {"a": 9.358, "b": 3.579, "c": 7.126, "beta": 111.8}, "sites": [["Ca", "2a", 0, 0, 0], ["V", "4i", 0.1883, 0, 0.6384], ["O", "4i", 0.0308, 0, 0.6928], ["O", "4i", 0.3026, 0, 0.4349], ["O", "4i", 0.3318, 0, 0.8645]], "relaxed_in": "r²SCAN", "starting_structure": "a calculated one from the Alexandria database"}, "values": {"static_permittivity": 18.5, "electronic_permittivity": 4.67, "ionic_permittivity": 13.9, "refractive_index": 2.16, "principal_refractive_indices": [1.969, 2.164, 2.334], "birefringence": 0.365, "reflectance_below_the_gap": 0.135, "electronic_polarisability_Å3_per_formula_unit": 14.6, "static_permittivity_tensor": [[19.0, 0, 0.85], [0, 27.6, 0], [0.85, 0, 9.03]], "electronic_permittivity_tensor": [[4.67, 0, 0.08], [0, 5.45, 0], [0.08, 0, 3.89]], "born_charges_e": [{"site": "Ca", "mean": 2.89, "tensor": [[2.92, 0, -0.61], [0, 2.38, 0], [0.5, 0, 3.38]]}, {"site": "V", "mean": 5.13, "tensor": [[5.18, 0, 0.81], [0, 6.71, 0], [0.22, 0, 3.5]]}, {"site": "O1", "mean": -1.86, "tensor": [[-3.46, 0, 0.31], [0, -0.91, 0], [0.26, 0, -1.22]]}, {"site": "O2", "mean": -2.71, "tensor": [[-1.47, 0, 0.44], [0, -5.55, 0], [0.55, 0, -1.11]]}, {"site": "O3", "mean": -2.0, "tensor": [[-1.7, 0, -1.25], [0, -1.44, 0], [-1.28, 0, -2.86]]}], "infrared_active_frequencies_cm-1": [137, 167, 186, 261, 280, 340, 362, 401, 456, 537, 789, 884], "permittivity_that_each_adds": [3.13, 0.03, 1.19, 3.14, 0.72, 0.13, 2.41, 0.15, 1.82, 0.2, 0.72, 0.25], "other_optical_frequencies_cm-1": [137, 162, 206, 242, 294, 356, 359, 468, 503, 673, 861, 937], "highest_polar_longitudinal_frequency_cm-1": 984}, "measured": ["Measured: highest zone-centre phonon 958 cm⁻¹ (powder, Raman spectroscopy).", "Measured: static permittivity 10.2 (monoclinic, ceramic, microwave frequency, 95.5% dense).", "Measured: static permittivity 10.2 (powder, microwave dielectric measurement)."], "ground_state": {"method": "r²SCAN", "program": "dft", "energy_above_hull_meV_per_atom": 7, "magnetic_order": "none"}, "notes_on_the_results": {"notes": ["The k-mesh may be coarse for the vibrations. It wasn't refined further, since a small error in their forces would change the static permittivity by under 4%.", "Of the 13.9 that the ions add to the mean permittivity, 3.14 comes from the vibration at 261 cm⁻¹ (kinetic energy 71% O and 29% V), 3.13 from that at 137 cm⁻¹ (70% O and 26% Ca) and 2.41 from that at 362 cm⁻¹ (75% O and 18% Ca). The polar vibrations' mean frequency, weighted by what each adds and taken over inverse squares, is 219 cm⁻¹.", "The lowest optical vibration's kinetic energy is 57% V and 43% O, and the highest one's 83% O and 17% V.", "The structure's symmetry forbids piezoelectricity.", "The remaining notes are on the crystal's structure and ground state.", "The crystal lies 7 meV per atom above another structure of this formula, one from the Materials Project in space group C2/m too but 14% larger in volume."]}, "run_times": {"this_property": ["r²SCAN DFPT Γ-point phonons, permittivity and Born charges with their ground state (9 atoms, 100 k-points, further k-points of its own for the field's response): 13 s on 16 vCPUs (AMD EPYC)."]}}